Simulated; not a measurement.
{"material": "amorphous Nb₂O₅ on InGaAs₂", "family": "amorphous insulators on silicon, germanium and other cubic channels", "design": {"channel": "InGaAs2", "host": "Nb", "guest": null, "share": 0.4, "nitrogen": 0}, "what": "one periodic stack of amorphous Nb₂O₅ and InGaAs₂(001), with two interfaces", "formula": "Ga24In24Nb40As40O112", "method": "A stack is periodic, with two abrupt interfaces on InGaAs₂(001), and has no native oxide, interlayer, hydrogen or fixed charge. Both of the channel's faces end in Ga and In. The insulator has just enough extra anions to take the electrons of the faces' cut bonds. The channel is an unstrained, ordered cell of eight atoms, and not a random alloy. The insulator was melted and quenched between the faces by the learned potential PET-MAD, with every mass set to 25 u, under restraints that keep the channel whole, its back bonds free of anions, the anions apart and the film unpolarised. Then r²SCAN relaxed it for up to about eight steps at one k-point, with the channel's inner planes held, and lined up the two sides by the potentials at their atoms. The insulator's edges are medians over 6 cells of the glass alone, which PET-MAD quenched and r²SCAN relaxed. They are from PBE0 with 1/ε∞ of exact exchange, in one snapshot of PET-MAD's zero-point and 300 K vibrations. The channel's edges are HSE06's at r²SCAN's lattice, with the valence edge raised as spin–orbit coupling raises r²SCAN's. The code is our DFT code, but for the channel's lattice and spin–orbit shift and the glass's ε∞, which are VASP's.", "check_against_measurements": {"summary": "This method failed its check, against internal photoemission from one group on 12 channels and photoemission from seven groups on silicon. Between channels, a change in the insulator's conduction edge over the channel's valence edge was 0.68 eV off (root mean square), where 0.5 was allowed and predicting no change gives 0.70. A change of insulator was 0.69 eV off for electrons, against 0.64, and 0.87 for holes, against 0.92. Without silica, both were about twice as far off as predicting no change. Against internal photoemission, the conduction edges of insulators other than silica lay 0.5 eV too low on silicon, on average, and 0.5 eV too high on germanium. Barriers for holes were 0.7 eV too high on average, and Al₂O₃'s and HfO₂'s on silicon 0.9 to 2.3 eV too high. Nine of the alloy channels weren't compared, SiGe among them. The channel's gap, which the barrier for electrons subtracts, is unchecked, as are the density, the permittivity and the bonds.", "properties": {}}, "caveats": ["The potential feels no long-range field, and it sets where the ions near the interface end up, and so the interface's dipole. Melting eight pairs again in r²SCAN moved their mean barriers by up to 0.7 eV, and the standard errors leave that out.", "A stack has a gap if r²SCAN gives it over 0.3 eV at its one k-point. The others are averaged in, and the mean is unsound if they are the majority.", "By our own rule, a cell is partly crystallised if its cations' strongest Bragg peak is over half a perfect crystal's. Glassy ones have 0.15 to 0.4 of it, and some lie between.", "The hybrid's gaps of these glasses can miss those of real films by about 2 eV either way. Silica's is 9.9 eV against a measured 8.9 (Afanas'ev and Stesmans, 2000)."], "this_stack": {"electron_barrier_ev": 1.562, "hole_barrier_ev": 3.186, "r2scan_gap_at_one_k_point_ev": 1.393}, "mean_of_all_stacks": {"electron_barrier_ev": 1.499, "hole_barrier_ev": 3.249, "percent_with_a_gap": 90.0}, "partly_crystallised": false, "strongest_bragg_peak_of_the_cations": 0.218, "mean_atom_of_the_channel_faces": {"bonds_to_insulator_anions": 2.25, "bonds_to_insulator_cations": 0.125, "bonds_along_the_face": 0.0, "share_with_under_four_bonds": 0.0}, "largest_force_left_ev_angstrom": 0.275, "quench_ps": 13.8, "structure_from_learned_potential": {"lattice_angstrom": [[11.782, 0.0, 0.0], [0.0, 11.782, 0.0], [0.0, 0.0, 41.306]], "sites_fractional": [["Ga", 0.9932, 0.9827, 0.3582], ["In", 0.2603, 0.2928, 0.3503], ["Ga", 0.9975, 0.5218, 0.3444], ["In", 0.2226, 0.7058, 0.3584], ["Ga", 0.5055, 0.0437, 0.3538], ["In", 0.7367, 0.2396, 0.3601], ["Ga", 0.488, 0.4806, 0.3468], ["In", 0.7593, 0.796, 0.3748], ["As", 0.108, 0.3819, 0.313], ["As", 0.3787, 0.1429, 0.317], ["As", 0.1172, 0.8648, 0.3233], ["As", 0.3811, 0.6282, 0.3195], ["As", 0.6188, 0.3604, 0.3172], ["As", 0.8867, 0.1255, 0.3248], ["As", 0.612, 0.8784, 0.3281], ["As", 0.8646, 0.6542, 0.3223], ["Ga", 0.9961, 0.2442, 0.2842], ["In", 0.2468, 0.9965, 0.2863], ["Ga", 0.9965, 0.7508, 0.2854], ["In", 0.2534, 0.5042, 0.2824], ["Ga", 0.501, 0.2508, 0.2816], ["In", 0.7483, 0.9979, 0.2881], ["Ga", 0.504, 0.7552, 0.2867], ["In", 0.7524, 0.5051, 0.2864], ["As", 0.1151, 0.125, 0.2496], ["As", 0.385, 0.375, 0.2496], ["As", 0.1151, 0.625, 0.2496], ["As", 0.385, 0.875, 0.2496], ["As", 0.6151, 0.125, 0.2496], ["As", 0.885, 0.375, 0.2496], ["As", 0.6151, 0.625, 0.2496], ["As", 0.885, 0.875, 0.2496], ["Ga", 0.0, 0.0, 0.2139], ["In", 0.25, 0.25, 0.2139], ["Ga", 0.0, 0.5, 0.2139], ["In", 0.25, 0.75, 0.2139], ["Ga", 0.5, 0.0, 0.2139], ["In", 0.75, 0.25, 0.2139], ["Ga", 0.5, 0.5, 0.2139], ["In", 0.75, 0.75, 0.2139], ["As", 0.1151, 0.375, 0.1783], ["As", 0.385, 0.125, 0.1783], ["As", 0.1151, 0.875, 0.1783], ["As", 0.385, 0.625, 0.1783], ["As", 0.6151, 0.375, 0.1783], ["As", 0.885, 0.125, 0.1783], ["As", 0.6151, 0.875, 0.1783], ["As", 0.885, 0.625, 0.1783], ["Ga", 0.0, 0.25, 0.1426], ["In", 0.25, 0.0, 0.1426], ["Ga", 0.0, 0.75, 0.1426], ["In", 0.25, 0.5, 0.1426], ["Ga", 0.5, 0.25, 0.1426], ["In", 0.75, 0.0, 0.1426], ["Ga", 0.5, 0.75, 0.1426], ["In", 0.75, 0.5, 0.1426], ["As", 0.1151, 0.125, 0.107], ["As", 0.385, 0.375, 0.107], ["As", 0.1151, 0.625, 0.107], ["As", 0.385, 0.875, 0.107], ["As", 0.6151, 0.125, 0.107], ["As", 0.885, 0.375, 0.107], ["As", 0.6151, 0.625, 0.107], ["As", 0.885, 0.875, 0.107], ["Ga", 0.0038, 0.9994, 0.0709], ["In", 0.2454, 0.2538, 0.07], ["Ga", 0.0017, 0.5051, 0.0722], ["In", 0.2426, 0.7568, 0.0691], ["Ga", 0.4986, 0.0044, 0.0727], ["In", 0.7528, 0.2458, 0.0725], ["Ga", 0.4993, 0.4994, 0.0731], ["In", 0.7486, 0.7512, 0.0704], ["As", 0.1097, 0.3848, 0.036], ["As", 0.3998, 0.1369, 0.0342], ["As", 0.1307, 0.9025, 0.0326], ["As", 0.3845, 0.6201, 0.0382], ["As", 0.6287, 0.3876, 0.0401], ["As", 0.8783, 0.1152, 0.0372], ["As", 0.6141, 0.8866, 0.0377], ["As", 0.8954, 0.6348, 0.0342], ["Ga", 0.9686, 0.2678, 0.0066], ["In", 0.3238, 0.9942, 0.9916], ["Ga", 0.9923, 0.7896, 0.0028], ["In", 0.2588, 0.5012, 0.9991], ["Ga", 0.5529, 0.2422, 0.0049], ["In", 0.7507, 0.9926, 0.9968], ["Ga", 0.4782, 0.7738, 0.0074], ["In", 0.7804, 0.4846, 0.0027], ["O", 0.6164, 0.5811, 0.8527], ["Nb", 0.0677, 0.0185, 0.857], ["O", 0.5371, 0.1111, 0.4416], ["Nb", 0.0662, 0.1653, 0.9356], ["O", 0.718, 0.5272, 0.5444], ["O", 0.7412, 0.3714, 0.3945], ["O", 0.0772, 0.2156, 0.6743], ["O", 0.3446, 0.2461, 0.4318], ["O", 0.5346, 0.4023, 0.4167], ["Nb", 0.744, 0.9248, 0.559], ["O", 0.02, 0.3695, 0.857], ["Nb", 0.8382, 0.3251, 0.4347], ["O", 0.4044, 0.483, 0.462], ["O", 0.8332, 0.0673, 0.5895], ["O", 0.882, 0.1639, 0.9391], ["O", 0.4315, 0.5373, 0.9617], ["O", 0.8144, 0.6398, 0.4894], ["O", 0.6625, 0.9678, 0.9544], ["O", 0.0469, 0.7582, 0.9597], ["Nb", 0.2846, 0.5173, 0.7983], ["O", 0.1229, 0.5417, 0.9667], ["Nb", 0.7549, 0.243, 0.9462], ["O", 0.9392, 0.8563, 0.6425], ["O", 0.8409, 0.5327, 0.8788], ["O", 0.6722, 0.6403, 0.909], ["O", 0.4375, 0.9128, 0.4308], ["O", 0.2211, 0.0203, 0.8691], ["O", 0.0739, 0.1394, 0.8241], ["O", 0.1137, 0.5447, 0.8275], ["O", 0.5715, 0.7356, 0.9731], ["O", 0.818, 0.2521, 0.474], ["Nb", 0.8208, 0.7364, 0.6312], ["O", 0.9761, 0.0365, 0.4662], ["O", 0.7259, 0.8842, 0.6445], ["O", 0.0329, 0.8812, 0.8925], ["O", 0.4261, 0.5327, 0.7805], ["O", 0.0653, 0.5543, 0.8997], ["O", 0.3499, 0.7323, 0.4704], ["Nb", 0.5953, 0.7473, 0.8787], ["O", 0.4323, 0.0319, 0.952], ["Nb", 0.6525, 0.5078, 0.4087], ["O", 0.8542, 0.3401, 0.9819], ["O", 0.9543, 0.4351, 0.3791], ["O", 0.073, 0.3306, 0.9241], ["O", 0.798, 0.1752, 0.4122], ["O", 0.2925, 0.5132, 0.9061], ["O", 0.2611, 0.6885, 0.8021], ["O", 0.3471, 0.8272, 0.9914], ["O", 0.1104, 0.8854, 0.826], ["O", 0.2242, 0.7145, 0.867], ["Nb", 0.9394, 0.2423, 0.6659], ["Nb", 0.9874, 0.5287, 0.8617], ["O", 0.0246, 0.1175, 0.8897], ["Nb", 0.3704, 0.4004, 0.424], ["O", 0.2236, 0.1406, 0.9277], ["O", 0.3829, 0.0563, 0.384], ["O", 0.683, 0.1782, 0.986], ["O", 0.4692, 0.7326, 0.8496], ["Nb", 0.9765, 0.8727, 0.9378], ["Nb", 0.4231, 0.3845, 0.9367], ["Nb", 0.1272, 0.7319, 0.8221], ["Nb", 0.864, 0.1015, 0.4932], ["O", 0.648, 0.5247, 0.792], ["O", 0.4491, 0.0784, 0.8866], ["O", 0.9205, 0.4002, 0.5689], ["O", 0.3842, 0.2867, 0.9046], ["O", 0.8618, 0.0945, 0.6608], ["Nb", 0.832, 0.3797, 0.7259], ["Nb", 0.0271, 0.5213, 0.7787], ["O", 0.1186, 0.5709, 0.3712], ["O", 0.884, 0.883, 0.9806], ["O", 0.56, 0.6106, 0.4341], ["Nb", 0.3021, 0.8406, 0.4389], ["O", 0.2646, 0.0094, 0.4481], ["Nb", 0.8836, 0.825, 0.8689], ["Nb", 0.5642, 0.611, 0.9473], ["O", 0.5363, 0.5688, 0.5111], ["O", 0.3787, 0.4074, 0.3734], ["O", 0.9364, 0.2518, 0.618], ["O", 0.2749, 0.384, 0.9583], ["O", 0.8998, 0.8021, 0.4441], ["Nb", 0.0007, 0.9288, 0.4301], ["O", 0.6187, 0.9898, 0.5682], ["O", 0.3746, 0.5407, 0.8409], ["Nb", 0.1534, 0.464, 0.9302], ["Nb", 0.681, 0.6566, 0.5148], ["O", 0.6173, 0.1189, 0.3771], ["O", 0.9123, 0.8829, 0.3856], ["O", 0.9038, 0.9585, 0.8478], ["Nb", 0.7562, 0.4326, 0.8074], ["O", 0.7322, 0.7843, 0.856], ["O", 0.9067, 0.1857, 0.5323], ["O", 0.2348, 0.4888, 0.4226], ["Nb", 0.4771, 0.6291, 0.4726], ["O", 0.6935, 0.7766, 0.5427], ["O", 0.1256, 0.847, 0.4398], ["O", 0.8612, 0.2375, 0.7118], ["O", 0.5439, 0.4615, 0.9103], ["Nb", 0.5236, 0.6199, 0.8118], ["O", 0.2386, 0.2447, 0.8582], ["Nb", 0.8423, 0.975, 0.6322], ["O", 0.0378, 0.3625, 0.7922], ["Nb", 0.1203, 0.2922, 0.8279], ["O", 0.0309, 0.6842, 0.7867], ["O", 0.9779, 0.7015, 0.8519], ["O", 0.7803, 0.4766, 0.4442], ["O", 0.7063, 0.3764, 0.8475], ["O", 0.8208, 0.9835, 0.5211], ["O", 0.0537, 0.0043, 0.9479], ["O", 0.559, 0.7383, 0.7908], ["O", 0.748, 0.4418, 0.6274], ["Nb", 0.7932, 0.4749, 0.5808], ["O", 0.7782, 0.3427, 0.7699], ["Nb", 0.6873, 0.4777, 0.8861], ["O", 0.07, 0.2027, 0.9789], ["O", 0.9073, 0.6264, 0.6566], ["O", 0.2909, 0.7657, 0.4006], ["O", 0.6899, 0.9213, 0.408], ["Nb", 0.0846, 0.4414, 0.4069], ["O", 0.8395, 0.8339, 0.9132], ["O", 0.6743, 0.5211, 0.9654], ["O", 0.7445, 0.0488, 0.4649], ["O", 0.9997, 0.5779, 0.4358], ["O", 0.9062, 0.4067, 0.6785], ["O", 0.7496, 0.3673, 0.9163], ["O", 0.46, 0.685, 0.9088], ["O", 0.937, 0.4911, 0.7419], ["O", 0.8887, 0.5161, 0.8137], ["Nb", 0.5574, 0.0225, 0.9259], ["O", 0.605, 0.5569, 0.3685], ["O", 0.5026, 0.3009, 0.966], ["O", 0.9924, 0.3444, 0.4365], ["O", 0.1758, 0.5209, 0.7632], ["Nb", 0.8674, 0.6461, 0.4451], ["O", 0.7333, 0.3029, 0.5779], ["O", 0.7712, 0.6516, 0.4064], ["Nb", 0.8663, 0.2284, 0.5769], ["Nb", 0.3856, 0.0811, 0.4278], ["O", 0.0573, 0.026, 0.3979], ["O", 0.1554, 0.316, 0.3899], ["Nb", 0.3101, 0.1441, 0.8883], ["O", 0.8288, 0.6247, 0.5963], ["O", 0.6438, 0.1616, 0.9211], ["Nb", 0.678, 0.0633, 0.4235], ["O", 0.7005, 0.656, 0.6523], ["O", 0.5742, 0.8878, 0.8978], ["O", 0.8254, 0.8472, 0.5924], ["Nb", 0.7876, 0.5211, 0.6639], ["Nb", 0.3473, 0.6326, 0.8777], ["O", 0.7191, 0.4642, 0.7044], ["O", 0.2526, 0.3639, 0.8068], ["O", 0.5999, 0.7379, 0.4824]]}, "structure_after_r2scan": {"lattice_angstrom": [[11.782, 0.0, 0.0], [0.0, 11.782, 0.0], [0.0, 0.0, 41.306]], "sites_fractional": [["Ga", 0.9985, 0.9797, 0.3572], ["In", 0.2641, 0.2896, 0.3532], ["Ga", 0.9965, 0.4997, 0.3502], ["In", 0.2225, 0.7028, 0.3589], ["Ga", 0.5137, 0.0372, 0.3532], ["In", 0.7417, 0.2392, 0.3573], ["Ga", 0.4942, 0.4884, 0.3472], ["In", 0.7708, 0.789, 0.3727], ["As", 0.1085, 0.3729, 0.316], ["As", 0.3814, 0.1415, 0.3186], ["As", 0.1198, 0.8607, 0.3228], ["As", 0.3806, 0.6285, 0.3194], ["As", 0.6186, 0.3628, 0.3172], ["As", 0.8901, 0.1214, 0.3235], ["As", 0.6152, 0.872, 0.3274], ["As", 0.8724, 0.6412, 0.3253], ["Ga", 0.9953, 0.2422, 0.2839], ["In", 0.2488, 0.9972, 0.2866], ["Ga", 0.9964, 0.7463, 0.286], ["In", 0.2502, 0.501, 0.2836], ["Ga", 0.5002, 0.2511, 0.2821], ["In", 0.7473, 0.9957, 0.2878], ["Ga", 0.5034, 0.7549, 0.2862], ["In", 0.753, 0.5052, 0.2866], ["As", 0.1151, 0.125, 0.2496], ["As", 0.385, 0.375, 0.2496], ["As", 0.1151, 0.625, 0.2496], ["As", 0.385, 0.875, 0.2496], ["As", 0.6151, 0.125, 0.2496], ["As", 0.885, 0.375, 0.2496], ["As", 0.6151, 0.625, 0.2496], ["As", 0.885, 0.875, 0.2496], ["Ga", 0.0, 0.0, 0.2139], ["In", 0.25, 0.25, 0.2139], ["Ga", 0.0, 0.5, 0.2139], ["In", 0.25, 0.75, 0.2139], ["Ga", 0.5, 0.0, 0.2139], ["In", 0.75, 0.25, 0.2139], ["Ga", 0.5, 0.5, 0.2139], ["In", 0.75, 0.75, 0.2139], ["As", 0.1151, 0.375, 0.1783], ["As", 0.385, 0.125, 0.1783], ["As", 0.1151, 0.875, 0.1783], ["As", 0.385, 0.625, 0.1783], ["As", 0.6151, 0.375, 0.1783], ["As", 0.885, 0.125, 0.1783], ["As", 0.6151, 0.875, 0.1783], ["As", 0.885, 0.625, 0.1783], ["Ga", 0.0, 0.25, 0.1426], ["In", 0.25, 0.0, 0.1426], ["Ga", 0.0, 0.75, 0.1426], ["In", 0.25, 0.5, 0.1426], ["Ga", 0.5, 0.25, 0.1426], ["In", 0.75, 0.0, 0.1426], ["Ga", 0.5, 0.75, 0.1426], ["In", 0.75, 0.5, 0.1426], ["As", 0.1151, 0.125, 0.107], ["As", 0.385, 0.375, 0.107], ["As", 0.1151, 0.625, 0.107], ["As", 0.385, 0.875, 0.107], ["As", 0.6151, 0.125, 0.107], ["As", 0.885, 0.375, 0.107], ["As", 0.6151, 0.625, 0.107], ["As", 0.885, 0.875, 0.107], ["Ga", 0.0086, 0.9937, 0.0713], ["In", 0.2552, 0.2441, 0.0694], ["Ga", 0.003, 0.5016, 0.0732], ["In", 0.2445, 0.7555, 0.0693], ["Ga", 0.5001, 0.0031, 0.0706], ["In", 0.7548, 0.2432, 0.0726], ["Ga", 0.4986, 0.5012, 0.0718], ["In", 0.7498, 0.7486, 0.0707], ["As", 0.1084, 0.3731, 0.038], ["As", 0.4029, 0.1308, 0.0289], ["As", 0.137, 0.9029, 0.0327], ["As", 0.3847, 0.6235, 0.0349], ["As", 0.6306, 0.3839, 0.0391], ["As", 0.879, 0.1062, 0.0377], ["As", 0.6145, 0.8797, 0.0365], ["As", 0.8974, 0.6278, 0.0358], ["Ga", 0.9725, 0.2551, 0.0073], ["In", 0.3281, 0.012, 0.9781], ["Ga", 0.9999, 0.7798, 0.0068], ["In", 0.2515, 0.4887, 0.0025], ["Ga", 0.568, 0.2336, 0.0033], ["In", 0.758, 0.9791, 0.9962], ["Ga", 0.473, 0.7818, 0.0031], ["In", 0.7884, 0.4756, 0.0035], ["O", 0.6464, 0.5693, 0.8496], ["Nb", 0.1054, 0.9807, 0.8618], ["O", 0.5618, 0.0949, 0.4408], ["Nb", 0.0799, 0.1349, 0.9383], ["O", 0.7333, 0.5233, 0.5436], ["O", 0.7545, 0.379, 0.3895], ["O", 0.1171, 0.2271, 0.6711], ["O", 0.3723, 0.2328, 0.4327], ["O", 0.5394, 0.3962, 0.414], ["Nb", 0.7729, 0.9276, 0.5566], ["O", 0.0514, 0.3324, 0.8575], ["Nb", 0.8748, 0.3331, 0.4259], ["O", 0.4179, 0.4612, 0.4617], ["O", 0.8755, 0.0625, 0.5858], ["O", 0.8999, 0.1596, 0.9387], ["O", 0.4688, 0.5309, 0.9602], ["O", 0.8149, 0.6386, 0.4872], ["O", 0.6836, 0.9551, 0.951], ["O", 0.0606, 0.7338, 0.9646], ["Nb", 0.3212, 0.4763, 0.7999], ["O", 0.1238, 0.5056, 0.9652], ["Nb", 0.7697, 0.2345, 0.9461], ["O", 0.9885, 0.8422, 0.6355], ["O", 0.8693, 0.5033, 0.8762], ["O", 0.6966, 0.6221, 0.9055], ["O", 0.4553, 0.8968, 0.4318], ["O", 0.2532, 0.9819, 0.8775], ["O", 0.1175, 0.099, 0.8271], ["O", 0.1485, 0.5081, 0.8272], ["O", 0.5768, 0.7431, 0.9707], ["O", 0.8595, 0.2464, 0.4659], ["Nb", 0.8618, 0.7307, 0.6262], ["O", 0.0077, 0.0284, 0.4655], ["O", 0.7774, 0.8795, 0.6413], ["O", 0.0578, 0.8491, 0.8956], ["O", 0.462, 0.4939, 0.7813], ["O", 0.0972, 0.5158, 0.8981], ["O", 0.3594, 0.7126, 0.4691], ["Nb", 0.6253, 0.7304, 0.8743], ["O", 0.4573, 0.0335, 0.9422], ["Nb", 0.6606, 0.499, 0.4084], ["O", 0.861, 0.3302, 0.982], ["O", 0.9711, 0.4056, 0.3864], ["O", 0.1171, 0.2932, 0.9233], ["O", 0.8136, 0.1827, 0.4065], ["O", 0.3238, 0.4916, 0.9075], ["O", 0.2984, 0.649, 0.802], ["O", 0.3505, 0.8452, 0.9854], ["O", 0.1477, 0.8467, 0.8281], ["O", 0.2541, 0.6799, 0.8661], ["Nb", 0.9787, 0.2395, 0.6607], ["Nb", 0.0177, 0.4922, 0.8607], ["O", 0.0521, 0.0853, 0.8916], ["Nb", 0.3734, 0.3864, 0.4214], ["O", 0.2418, 0.0924, 0.9372], ["O", 0.3987, 0.0434, 0.3855], ["O", 0.6957, 0.1615, 0.9845], ["O", 0.4961, 0.712, 0.8463], ["Nb", 0.9855, 0.8384, 0.9407], ["Nb", 0.4531, 0.3808, 0.9364], ["Nb", 0.1619, 0.6952, 0.821], ["Nb", 0.8916, 0.1055, 0.4877], ["O", 0.6891, 0.5222, 0.7907], ["O", 0.4791, 0.0707, 0.8804], ["O", 0.9478, 0.397, 0.5642], ["O", 0.3926, 0.2577, 0.9147], ["O", 0.9242, 0.081, 0.6562], ["Nb", 0.8596, 0.3645, 0.7216], ["Nb", 0.0659, 0.4782, 0.7786], ["O", 0.118, 0.5652, 0.3746], ["O", 0.8881, 0.859, 0.981], ["O", 0.5913, 0.585, 0.4428], ["Nb", 0.3188, 0.8265, 0.4384], ["O", 0.2843, 0.9954, 0.449], ["Nb", 0.9197, 0.79, 0.8685], ["Nb", 0.5903, 0.6171, 0.9461], ["O", 0.5413, 0.5609, 0.5147], ["O", 0.3858, 0.412, 0.3725], ["O", 0.974, 0.2498, 0.6136], ["O", 0.3076, 0.3824, 0.9626], ["O", 0.9111, 0.8025, 0.4439], ["Nb", 0.0169, 0.9243, 0.4283], ["O", 0.653, 0.9888, 0.5715], ["O", 0.4094, 0.5107, 0.8417], ["Nb", 0.1829, 0.4321, 0.9312], ["Nb", 0.6859, 0.6591, 0.5147], ["O", 0.627, 0.1164, 0.3749], ["O", 0.9247, 0.8759, 0.3845], ["O", 0.9423, 0.9238, 0.8481], ["Nb", 0.7818, 0.4117, 0.8039], ["O", 0.7673, 0.7619, 0.8537], ["O", 0.9382, 0.1846, 0.5283], ["O", 0.2537, 0.5078, 0.4287], ["Nb", 0.4811, 0.6026, 0.4752], ["O", 0.7153, 0.7788, 0.5417], ["O", 0.1404, 0.8387, 0.4354], ["O", 0.8858, 0.2252, 0.7054], ["O", 0.558, 0.4433, 0.9037], ["Nb", 0.5492, 0.6033, 0.8087], ["O", 0.2672, 0.2065, 0.8643], ["Nb", 0.8946, 0.9665, 0.6268], ["O", 0.0795, 0.3218, 0.7936], ["Nb", 0.1561, 0.2517, 0.8307], ["O", 0.0688, 0.6425, 0.7855], ["O", 0.013, 0.6668, 0.851], ["O", 0.8035, 0.4674, 0.441], ["O", 0.7235, 0.363, 0.8443], ["O", 0.8258, 0.9996, 0.5179], ["O", 0.0497, 0.9798, 0.9501], ["O", 0.5737, 0.7195, 0.7858], ["O", 0.7775, 0.4376, 0.6242], ["Nb", 0.8184, 0.4691, 0.5771], ["O", 0.7955, 0.3286, 0.7649], ["Nb", 0.7084, 0.4628, 0.8834], ["O", 0.075, 0.1855, 0.9804], ["O", 0.9437, 0.618, 0.6526], ["O", 0.3082, 0.7554, 0.3993], ["O", 0.7028, 0.919, 0.4039], ["Nb", 0.1114, 0.4604, 0.4145], ["O", 0.864, 0.7887, 0.9124], ["O", 0.7079, 0.5396, 0.9643], ["O", 0.7816, 0.0426, 0.4579], ["O", 0.0135, 0.5851, 0.4367], ["O", 0.9363, 0.3995, 0.6752], ["O", 0.7618, 0.3618, 0.9171], ["O", 0.4898, 0.6758, 0.9062], ["O", 0.9788, 0.4519, 0.7409], ["O", 0.9248, 0.4748, 0.8121], ["Nb", 0.5909, 0.0104, 0.9198], ["O", 0.6022, 0.567, 0.3716], ["O", 0.5526, 0.3081, 0.9633], ["O", 0.0269, 0.358, 0.4413], ["O", 0.2162, 0.4757, 0.7642], ["Nb", 0.8748, 0.6493, 0.4444], ["O", 0.7652, 0.294, 0.5746], ["O", 0.7799, 0.6501, 0.4066], ["Nb", 0.9018, 0.227, 0.5721], ["Nb", 0.4063, 0.0667, 0.429], ["O", 0.0661, 0.0256, 0.3961], ["O", 0.2089, 0.3329, 0.3996], ["Nb", 0.3431, 0.1142, 0.8948], ["O", 0.8626, 0.6172, 0.5921], ["O", 0.6726, 0.1497, 0.9169], ["Nb", 0.6989, 0.0614, 0.4192], ["O", 0.739, 0.6539, 0.6481], ["O", 0.6084, 0.875, 0.892], ["O", 0.8639, 0.8423, 0.5876], ["Nb", 0.8198, 0.518, 0.6604], ["Nb", 0.3796, 0.6049, 0.8776], ["O", 0.7544, 0.4645, 0.7015], ["O", 0.2912, 0.3252, 0.8114], ["O", 0.595, 0.7342, 0.4859]]}, "definitions": "The barrier for holes is the channel's valence edge less the insulator's, and that for electrons is the insulator's conduction edge less the channel's. By our own rule, the glass's valence edge passes over one filled level for every 20 anions, which in oxides usually puts it 0.2 to 0.7 eV under the highest, and with nitrogen can put it further. Its conduction edge passes over up to as many empty levels that are spread over fewer than ten atoms.", "run_times": ["r²SCAN and HSE06 on the channel's crystal in our DFT code (8 atoms): 279 s on 16 vCPUs (AMD EPYC).", "melt, quench and vibrations of the glass with PET-MAD, 6 runs (98 atoms): 1,696 to 1,790 s each on 4 vCPUs (Intel Xeon).", "r²SCAN relaxation of the glass in our DFT code, 6 runs (98 atoms): 217 to 749 s each on 16 vCPUs (AMD EPYC, Intel Xeon).", "levels of the glass in our DFT code, once with HSE06 and twice with dielectric-dependent PBE0, 6 runs (98 atoms): 242 to 459 s each on 16 vCPUs (AMD EPYC).", "melt and quench of the insulator on the channel with PET-MAD, 10 runs (240 atoms): 954 to 1,550 s each on 16 vCPUs (AMD EPYC, Intel Xeon).", "r²SCAN relaxation of the stack in our DFT code, 10 runs (240 atoms): 409 to 999 s each on 16 vCPUs (AMD EPYC, Intel Xeon)."]}